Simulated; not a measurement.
{"formula": "Lu(OH)2Cl", "space_group": "P2_1/m", "property": "band gap", "method": {"name": "HSE06, without phonons or spin–orbit coupling, but for the values that name the coupling", "program": "dft"}, "structure": {"cell": {"a": 6.13, "b": 3.493, "c": 6.518, "beta": 104.91}, "sites": [["Lu", "2e", 0.2203, 0.25, 0.3927], ["O", "2e", 0.0437, 0.25, 0.6603], ["O", "2e", 0.6053, 0.25, 0.4069], ["H", "2e", 0.133, 0.25, 0.8064], ["H", "2e", 0.6269, 0.25, 0.2648], ["Cl", "2e", 0.7267, 0.25, 0.9238]], "relaxed_in": "r²SCAN+rVV10", "starting_structure": "a measured one from the Crystallography Open Database"}, "values": {"band_gap_eV": 6.38, "gap_type": "direct", "valence_top_at": "Γ", "conduction_bottom_at": "Γ", "least_direct_gap_eV": 6.38, "band_gap_with_spin_orbit_eV": 6.36}, "ground_state": {"method": "r²SCAN+rVV10", "program": "dft", "energy_above_hull_meV_per_atom": 0, "band_gap_eV": 5.32, "magnetic_order": "none"}, "notes_on_the_results": {"notes": ["The gap with spin–orbit coupling is HSE06's, less the 0.02 eV that the coupling takes from the gap in r²SCAN on this structure."], "on_the_method": {"known_error": "In our tests on 19 crystals other than halides to which it gave over 6 eV, HSE06 missed the measured gap, mostly an edge of absorption, by 0.65 eV on average, and was usually too narrow."}}, "run_times": {"this_property": ["HSE06 single point with band energies (12 atoms, 48 k-points, bands at 3 k-points): 12 s on 16 vCPUs (AMD EPYC).", "r²SCAN single point, 2 runs (12 atoms): 6 s (72 k-points) and 14 s (294 k-points) on 4 vCPUs (AMD EPYC).", "r²SCAN single point with band energies (12 atoms, 72 k-points, bands at 137 k-points): 8 s on 16 vCPUs (AMD EPYC).", "r²SCAN single point with band energies (12 atoms, 72 k-points, bands at 5 k-points): 5 s on 4 vCPUs (AMD EPYC).", "r²SCAN+SOC single point with band energies (12 atoms, 72 k-points, with a search for the band edges over many further k-points): 7 s on 16 vCPUs (AMD EPYC).", "Together these used 8.9 vCPU-minutes.", "Of these, the runs added for a study of the band edges with spin–orbit coupling (methods run: r²SCAN, r²SCAN+SOC) used 5.7 vCPU-minutes.", "A calculation may also rest on runs that weren't added for it."]}}